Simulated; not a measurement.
{"formula": "Sc2O3", "space_group": "Ia-3", "property": "a dopant's or impurity's charge states, levels and formation energy", "of": {"defect": "Zr on Sc's site", "site": ["Sc", "8a", 0, 0, 0]}, "series": ["Guests on Sc's site in Sc2O3 (Ia-3)", "Zr on Sc's site in different crystals"], "results": {"r²SCAN": {"method": {"name": "r²SCAN supercell at one k-point, searched from several starting structures in PBEsol, corrected for its size, and set against HSE06's band edges, with the energies of the states that are stable or nearly so from a larger supercell of 160 atoms", "program": "VASP 6.6.1 for the supercells and the alignment of the band edges, and our DFT code for the host's permittivities, gap in HSE06 and competing phases, with our own scripts for the search, the relaxations and the size correction", "known_error": "As it's run here, against 33 measured levels of 4d and 5d metals on a site (21 in Si or Ge), this method was 0.18 eV off on average, or 14% of the gap (35% at worst), and mostly too high, where guessing mid-gap is 26% off. Any that it didn't find in the gap (5) count as at its edge. That passed our mark. As it's run here, 16 levels of single donors were 0.12 eV from measured ones on average, or 39% of their mean depth. It gave no value for 4 more, which may be the harder ones. The tests of the method as it's run here weren't blind: the calculation, and our rules for which values count, were refined after results on those cases had been seen, though nothing was fitted to them. With earlier builds and no larger supercell, a blind test missed our pass mark on 20 donors, whose depths were 0.15 eV from measured ones on average (75% of the mean depth). Formation energies were checked only for 8 interstitial 3d metals in Si, and were 0.43 eV (16%) from measured ones on average, and mostly too low.", "formation_energies": "They are VASP's, all raised by 0.06 eV, which is our DFT code's difference from it on single points at a charge of +1, each with its own elements. That is because VASP's PAW files here are lighter."}, "values": {"host_band_gap_in_HSE06_eV": 5.69, "stable_charges": [1, 0, -1], "transition_levels": [{"charges": "+1/0", "rests_on": "the carrier's orbital in the distorted cell without it, which avoids self-interaction", "above_valence_band_eV": 4.91, "below_conduction_band_eV": 0.78, "kind": "electron localised at the defect"}, {"charges": "0/-1", "above_valence_band_eV": null, "below_conduction_band_eV": null}], "formation_energy_with_fermi_level_at_valence_band_top_eV": {"+1": -4.18, "0": 0.72, "-1": 5.84}, "formation_energy_with_fermi_level_in_mid_gap_eV": -1.34, "growth_for_these_energies": {"favours_the_defect": "most", "chemical_potentials_from_elements_at_0_K_eV": {"Zr": -0.41, "Sc": -1.53}, "in_equilibrium_with": ["solid ZrO (structure by analogy)", "solid ZrO₂ from the Materials Project"]}, "unpaired_electrons": {"+1": 0, "0": 1, "-1": 0}, "capture_of_a_carrier": {"charge_before": 0, "captures": "hole", "zero_phonon_line_eV": 4.91, "relaxation_energy_eV": 0.89, "mean_phonon_energy_meV": 71, "huang_rhys_factor": 12.6, "classical_barrier_to_nonradiative_capture_eV": 4.51, "emission_peak_if_radiative_eV": 4.02, "emission_width_at_300_K_eV": 0.63}}, "bader_charges": {"method": "Bader's partition of r²SCAN's density in our DFT code, on VASP's structures and spins, in units of e. They are usually much smaller than formal charges.", "by_the_cell's_charge": {"+1": {"guest": 2.66, "atom_that_it_replaces": 2.1, "nearest_neighbours": [{"element": "O", "count": 6, "mean_charge": -1.39, "in_the_perfect_crystal": -1.4}]}, "−1": {"guest": 1.99, "atom_that_it_replaces": 2.1, "nearest_neighbours": [{"element": "O", "count": 6, "mean_charge": -1.4, "in_the_perfect_crystal": -1.4}]}}}, "second_code": {"method": "Our DFT code repeated the stable states in r²SCAN as single points on VASP's structures and spins, with its own PAW files and its own energies of the elements. It then searched each for a lower electronic state, with the spin free and the atoms held. The structures, the band edges, any change in a larger supercell and any hydrogen-like estimate are taken from the first calculation, so those aren't checked. For a localised carrier only the closed shell at its structure was repeated, since its energy is taken from that.", "levels_above_valence_band": {"(+1/0)": {"VASP_eV": 4.91, "dft_eV": 4.92, "difference_as_percent_of_the_gap": 0.2}}, "formation_energy_from_the_elements_in_mid_gap": {"VASP_eV": -0.27, "dft_eV": -0.22, "difference_as_percent": 20.9}, "search_by_charge": {"+1": "It found no state more than 0.05 eV lower.", "−1": "It found no state more than 0.05 eV lower."}}}, "HSE06": {"method": {"name": "HSE06 supercell at one k-point, with the atoms relaxed from where r²SCAN left them after a search in PBEsol, and corrected for its size, with r²SCAN's changes of energy in a larger supercell of 160 atoms", "program": "Our DFT code, after the semilocal runs in VASP 6.6.1, with our own scripts for the search, the relaxations and the size correction", "known_error": "As it's run here, against 33 measured levels of 4d and 5d metals on a site (21 in Si or Ge), this method was 0.12 eV off on average, or 10% of the gap (32% at worst), and mostly too high, where guessing mid-gap is 26% off. Any that it didn't find in the gap (6) count as at its edge. That passed our mark. As it's run here, 19 levels of single donors were 0.10 eV from measured ones on average, or 32% of their mean depth. It gave no value for 1 more, which may be the harder ones. The tests of the method as it's run here weren't blind: the calculation, and our rules for which values count, were refined after results on those cases had been seen, though nothing was fitted to them. With an earlier build of VASP, no larger supercell and the atoms held, a blind test missed our pass mark on 20 donors, whose depths were 0.13 eV from measured ones on average (59% of the mean depth)."}, "values": {"host_band_gap_eV": 5.71, "stable_charges": [1, 0, -1], "transition_levels": [{"charges": "+1/0", "above_valence_band_eV": 5.09, "below_conduction_band_eV": 0.63}, {"charges": "0/-1", "above_valence_band_eV": 5.26, "below_conduction_band_eV": 0.45}], "capture_of_a_carrier": {"charge_before": 0, "captures": "hole", "zero_phonon_line_eV": 5.09, "relaxation_energy_eV": 1.09, "mean_phonon_energy_meV": 65, "huang_rhys_factor": 16.8, "classical_barrier_to_nonradiative_capture_eV": 3.68, "emission_peak_if_radiative_eV": 4.0, "emission_width_at_300_K_eV": 0.68}}}, "DD-RSH-CAM": {"method": {"name": "DD-RSH-CAM supercell at one k-point, with the atoms relaxed from where r²SCAN left them after a search in PBEsol, and corrected for its size, with r²SCAN's changes of energy in a larger supercell of 160 atoms", "program": "Our DFT code, after the semilocal runs in VASP 6.6.1, with our own scripts for the search, the relaxations and the size correction", "known_error": "As it's run here, against 31 measured levels of 4d and 5d metals on a site (21 in Si or Ge), this method was 0.17 eV off on average, or 13% of the gap (32% at worst), and mostly too high, where guessing mid-gap is 25% off. Any that it didn't find in the gap (6) count as at its edge. That passed our mark. It gave no value for 2 more. As it's run here, 20 levels of single donors were 0.15 eV from measured ones on average, or 50% of their mean depth, and mostly too deep. The tests of the method as it's run here weren't blind: the calculation, and our rules for which values count, were refined after results on those cases had been seen, though nothing was fitted to them. With an earlier build of VASP, no larger supercell and the atoms held, a blind test missed our pass mark on 17 donors, whose depths were 0.19 eV from measured ones on average (79% of the mean depth)."}, "values": {"host_band_gap_eV": 7.28, "stable_charges": [1, 0, -1], "transition_levels": [{"charges": "+1/0", "above_valence_band_eV": 5.96, "below_conduction_band_eV": 1.31}, {"charges": "0/-1", "above_valence_band_eV": 6.26, "below_conduction_band_eV": 1.02}], "capture_of_a_carrier": {"charge_before": 0, "captures": "hole", "zero_phonon_line_eV": 5.96, "relaxation_energy_eV": 1.14, "mean_phonon_energy_meV": 69, "huang_rhys_factor": 16.5, "classical_barrier_to_nonradiative_capture_eV": 5.13, "emission_peak_if_radiative_eV": 4.83, "emission_width_at_300_K_eV": 0.71}}}}, "agreement": "The functionals r²SCAN, HSE06 and DD-RSH-CAM agree that this defect can turn positive (a donor level) or negative (an acceptor level), and that it is stable at a charge of +1, 0 and −1. A level counts here however deep it is, and needn't dope the crystal. Of the levels that can be compared, (+1/0) differs most: r²SCAN, HSE06 and DD-RSH-CAM put it 86%, 89% and 82% of the way up their gaps, and differ by 7% of the gap. Levels that aren't settled in r²SCAN are left out of this comparison, and may differ more. These results aren't independent: the hybrids start from r²SCAN's structures and spins, or from each other's, and try no other charge, and r²SCAN takes HSE06's band edges.", "formation_energy_from_the_elements_in_mid_gap": {"about": "The guest comes from its element at 0 K, and any atom that it replaces returns to its own, so no compound limits their chemical potentials. The Fermi level is in the middle of HSE06's gap, and each method has its own lowest charge there. The elements have r²SCAN's structures and magnetic orders in each method, but for weak moments and moves worth under 0.05 eV, and any change that r²SCAN found in a larger supercell is added in each. Unless it's noted otherwise, the r²SCAN and rev-vdW-DF2 values are VASP's, shifted by our DFT code's difference from it on single points in r²SCAN. The HSE06 value comes from the same code and supercells as its levels, with no dispersion forces. The rev-vdW-DF2 value comes from single points in VASP on r²SCAN's structures and spins, at each charge within 0.5 eV of the lowest in r²SCAN. HSE06's and rev-vdW-DF2's formation energies haven't been checked against measurements. HSE06's value rests on elemental Sc and Zr, and a hybrid is poorly suited to a metal with partly filled d bands.", "r²SCAN": {"program": "VASP, shifted towards our DFT code", "charge": 1, "energy_eV": -0.22}, "HSE06": {"program": "our DFT code", "charge": 1, "energy_eV": -0.25, "by_charge_with_fermi_level_at_valence_band_top_eV": {"+1": -3.11, "0": 1.98, "−1": 7.24}}, "rev-vdW-DF2": {"program": "VASP, shifted towards our DFT code", "charge": 1, "energy_eV": -0.01}, "agreement": {"on_the_sign": "too near zero to tell", "spread_eV": 0.24, "spread_as_percent_of_the_mean_size": 150}}, "explaining_quantities": {"about": "These are for the first supercell, and the charges that came out stable, except those whose energy is only an estimate. Each functional relaxes from the last one's structure, and stops once it's predicted to gain under 8 meV more (16 in r²SCAN, after its first step), so distances may be a few hundredths of an Å off its own minimum, or still the last one's. One k-point can split bonds that should be equal, by as much as 6% for a soft centre in a narrow gap, and so a splitting of that size doesn't show a real distortion. A guest's move off its site may be false too. Orbitals are Kohn–Sham ones at the supercell's one k-point, which misses the band edges, and count from that functional's own valence-band top with no correction for the cell's charge, so they aren't transition levels. The nearest atoms needn't all be bonded.", "host_band_edges_on_r²SCAN's_structure_with_the_mean_potentials_aligned": {"r²SCAN": {"valence_band_top_eV": 0.0, "conduction_band_bottom_eV": 4.45}, "HSE06": {"valence_band_top_eV": -0.68, "conduction_band_bottom_eV": 5.02}}, "host_static_permittivity_in_r²SCAN_principal_values": [15.6, 15.6, 15.6], "r²SCAN": {"moments_and_shares": "within VASP's atomic spheres", "nearest_atoms_of_the_replaced_atom_Å": {"O": [2.12, 2.12, 2.12, 2.12, 2.12, 2.12]}, "by_charge": {"+1": {"no_atom_moved_in_this_functional": true, "nearest_atoms_Å": {"O": [2.1, 2.1, 2.1, 2.1, 2.1, 2.1]}, "guest_off_its_site_Å": 0.0, "largest_move_of_a_host_atom_Å": 0.04, "the_cell's_moment_μB": 0, "highest_filled_orbital": {"eV": -0.13, "percent_on_the_guest": 0}, "lowest_empty_orbital": {"eV": 4.6, "percent_on_the_guest": 15}}, "0": {"nearest_atoms_Å": {"O": [2.16, 2.16, 2.16, 2.17, 2.17, 2.17]}, "guest_off_its_site_Å": 0.0, "largest_move_of_a_host_atom_Å": 0.08, "percent_of_the_trapped_carrier_on_the_guest": 68}, "-1": {"nearest_atoms_Å": {"O": [2.09, 2.09, 2.1, 2.23, 2.24, 2.24]}, "guest_off_its_site_Å": 0.3, "largest_move_of_a_host_atom_Å": 0.2, "the_cell's_moment_μB": 0, "highest_filled_orbital": {"eV": 3.72, "percent_on_the_guest": 29}, "lowest_empty_orbital": {"eV": 4.72, "percent_on_the_guest": 0}}}}, "HSE06": {"moments_and_shares": "Hirshfeld's and Voronoi's, in our DFT code", "nearest_atoms_of_the_replaced_atom_Å": {"O": [2.12, 2.12, 2.12, 2.12, 2.12, 2.12]}, "by_charge": {"+1": {"nearest_atoms_Å": {"O": [2.09, 2.09, 2.09, 2.09, 2.09, 2.09]}, "guest_off_its_site_Å": 0.0, "largest_move_of_a_host_atom_Å": 0.04, "the_cell's_moment_μB": 0, "highest_filled_orbital": {"eV": -0.13, "percent_on_the_guest": 0}, "lowest_empty_orbital": {"eV": 5.87, "percent_on_the_guest": 15}}, "0": {"nearest_atoms_Å": {"O": [2.12, 2.12, 2.12, 2.18, 2.19, 2.19]}, "guest_off_its_site_Å": 0.16, "largest_move_of_a_host_atom_Å": 0.09, "the_cell's_moment_μB": 1, "moment_on_the_guest_μB": 0.48, "highest_filled_orbital": {"eV": 4.39, "percent_on_the_guest": 42}, "lowest_empty_orbital": {"eV": 5.93, "percent_on_the_guest": 4}}, "-1": {"nearest_atoms_Å": {"O": [2.09, 2.09, 2.09, 2.24, 2.24, 2.24]}, "guest_off_its_site_Å": 0.28, "largest_move_of_a_host_atom_Å": 0.2, "the_cell's_moment_μB": 0, "highest_filled_orbital": {"eV": 4.28, "percent_on_the_guest": 25}, "lowest_empty_orbital": {"eV": 6.0, "percent_on_the_guest": 0}}}}, "DD-RSH-CAM": {"moments_and_shares": "Hirshfeld's and Voronoi's, in our DFT code", "nearest_atoms_of_the_replaced_atom_Å": {"O": [2.12, 2.12, 2.12, 2.12, 2.12, 2.12]}, "by_charge": {"+1": {"nearest_atoms_Å": {"O": [2.09, 2.09, 2.09, 2.09, 2.09, 2.09]}, "guest_off_its_site_Å": 0.0, "largest_move_of_a_host_atom_Å": 0.04, "the_cell's_moment_μB": 0, "highest_filled_orbital": {"eV": -0.14, "percent_on_the_guest": 0}, "lowest_empty_orbital": {"eV": 7.25, "percent_on_the_guest": 35}}, "0": {"nearest_atoms_Å": {"O": [2.13, 2.13, 2.13, 2.19, 2.19, 2.19]}, "guest_off_its_site_Å": 0.13, "largest_move_of_a_host_atom_Å": 0.09, "the_cell's_moment_μB": 1, "moment_on_the_guest_μB": 0.55, "highest_filled_orbital": {"eV": 4.88, "percent_on_the_guest": 49}, "lowest_empty_orbital": {"eV": 7.45, "percent_on_the_guest": 9}}, "-1": {"nearest_atoms_Å": {"O": [2.09, 2.09, 2.09, 2.24, 2.24, 2.24]}, "guest_off_its_site_Å": 0.28, "largest_move_of_a_host_atom_Å": 0.2, "the_cell's_moment_μB": 0, "highest_filled_orbital": {"eV": 4.82, "percent_on_the_guest": 26}, "lowest_empty_orbital": {"eV": 7.55, "percent_on_the_guest": 1}}}}}, "structure": {"host": {"relaxed_in": "r²SCAN", "relaxed_by": "our DFT code", "cell": {"a": 9.834}, "sites": [["Sc", "8a", 0, 0, 0], ["Sc", "24d", 0.2859, 0, 0.25], ["O", "48e", 0.0955, 0.1415, 0.6312]], "starting_structure": "a measured one from the Crystallography Open Database"}, "defect_in_r²SCAN": {"supercell_vectors_Å": [[0.0, 0.0, -9.834], [0.0, 9.834, 0.0], [9.834, 0.0, 0.0]], "the_16_nearest_atoms_from_the_guest_by_charge_Å": {"+1": [["O", 1.39, 1.28, -0.91], ["O", -0.92, 1.39, 1.28], ["O", -1.28, 0.92, -1.39], ["O", 0.92, -1.39, -1.28], ["O", 1.28, -0.92, 1.39], ["O", -1.39, -1.28, 0.92], ["Sc", 2.12, -0.01, -2.49], ["Sc", 0.0, 2.49, -2.13], ["Sc", -2.13, 0.0, 2.49], ["Sc", -2.49, 2.12, 0.0], ["Sc", -0.01, -2.49, 2.13], ["Sc", 2.49, -2.13, 0.0], ["Sc", -2.83, -0.01, -2.48], ["Sc", 2.83, 0.01, 2.48], ["Sc", 2.48, 2.83, 0.01], ["Sc", 0.01, 2.47, 2.83]], "0": [["O", 1.01, -1.41, -1.29], ["O", 1.41, 1.29, -1.01], ["O", -1.42, -1.29, 1.01], ["O", 1.29, -1.01, 1.42], ["O", -1.01, 1.42, 1.29], ["O", -1.29, 1.01, -1.41], ["Sc", 2.49, -2.14, 0.01], ["Sc", 0.0, -2.49, 2.14], ["Sc", 2.14, 0.0, -2.49], ["Sc", 0.0, 2.49, -2.14], ["Sc", -2.14, 0.01, 2.49], ["Sc", -2.49, 2.14, 0.0], ["Sc", 0.0, -2.44, -2.79], ["Sc", -2.8, 0.0, -2.45], ["Sc", 2.8, 0.0, 2.45], ["Sc", 0.0, 2.45, 2.8]], "-1": [["O", -1.23, 1.27, 1.13], ["O", 1.27, 1.12, -1.23], ["O", 1.13, -1.23, 1.27], ["O", -1.53, -1.42, 0.79], ["O", -1.42, 0.79, -1.53], ["O", 0.8, -1.53, -1.42], ["Sc", -2.31, -0.17, 2.31], ["Sc", 2.31, -2.31, -0.17], ["Sc", -0.17, 2.31, -2.31], ["Sc", -0.19, -2.66, 1.96], ["Sc", -2.66, 1.96, -0.19], ["Sc", 1.96, -0.19, -2.66], ["Sc", 2.18, 2.56, -0.03], ["Sc", -0.03, 2.18, 2.56], ["Sc", 2.56, -0.03, 2.18], ["O", 0.69, 3.48, 1.14]]}}}, "notes": {"on all the methods": ["Charges from +1 to −1 were calculated, in a supercell of 80 atoms whose images lie 9.8 Å apart. There, at one mean-value k-point, away from Γ, VASP relaxed 36 defect structures with PBEsol, and then, with r²SCAN, the best at each charge that the defect held. A relaxation stops, often at its first step in the second functional, once it is predicted to gain under 4 meV more in the first or 8 meV in the second (16 after its first step), and that gain is counted. One that runs out of steps may have up to 50 meV left. The size correction (after Kumagai and Oba) uses a static permittivity of 15.6. Of the structures in PBEsol, 12 began from random distortions on the reported site, at charges of +1, 0 and −1. Where PBEsol left other forms near the best there, the lowest few were relaxed in r²SCAN too. That stage found no clearly lower state that is counted. Each of two sites of Sc had its own search through the charges. The numbers here are for the site Sc1, on which the defect costs least in r²SCAN, to within 0.05 eV, at a charge of 0.", "The levels on the other site are only for information, and are from r²SCAN's energies in the first supercell, counted from HSE06's valence-band top. On Sc2 it costs 0.15 eV less in mid-gap, and has (+1/−1) at 5.08 eV.", "Only the nearest neighbours are listed, so longer bonds may be left out.", "An element's sites are numbered in the order in which the structure lists them.", "Every value leaves out spin–orbit coupling, which in r²SCAN hardly changes the host's gap.", "The host was relaxed with its symmetry kept. On a coarser k-mesh that both codes took, VASP's gap with the supercell's PAW files differs from our DFT code's in HSE06 by −0.010 eV (−0.2%), and in DD-RSH-CAM by +0.015 eV (+0.2%).", "DD-RSH-CAM's share of exact exchange comes from the electronic permittivity in r²SCAN, and wasn't made self-consistent. Fitted to the screening in the random-phase approximation on r²SCAN's bands, its inverse range is 1.45 Å⁻¹.", "The search can still miss a lower structure. In 91 settled defects of a random sample, twelve further random starting structures at each charge that they held lowered the least energy at some Fermi level by over 0.1 eV in 11, in r²SCAN's first supercell. The median of those falls was 0.4 eV (17% of the gap), and the largest 1.9 eV. Counting unstable charges too, 27 of 424 states fell by over 0.1 eV. This record's values include no such further random structures.", "To scale any error here, 0.1 eV is 1.8% of this crystal's gap in HSE06. The tests and other runs of ours that the methods' notes cite mostly used earlier builds of the programs."], "on r²SCAN": ["Aligned by the mean electrostatic potential, HSE06's valence-band top lies 0.68 eV below r²SCAN's, and its conduction-band bottom 0.57 eV above r²SCAN's, whose gap is 4.45 eV with the supercell's settings. Unless it is said below, a deep level stays put while those edges move, so its depth changes by that edge's shift.", "With r²SCAN, VASP also relaxed the states that are stable or nearly so in a larger supercell, of 160 atoms whose images lie 13.9 Å apart, and corrected them likewise. That changed their energies by +0.01 eV at +1, −0.01 eV at 0, −0.01 eV at 0 with the electron trapped and −0.02 eV at −1. The results include those changes, while the structures and the relaxation that follows a capture are the first cell's. Any other charge takes the change of the nearest one that was repeated without a trapped carrier. Counting from the valence-band top, the first cell alone gave (+1/0) at 4.93 eV; (0/−1) at 5.12 eV.", "At the level (+1/0) the electron is localised on a single Zr (one with 6 O neighbours). Its energy is taken from the orbital that it fills, in the distorted cell with that orbital empty, since r²SCAN would spread it out, and moves with the conduction-band bottom from r²SCAN to HSE06. The level (0/−1) isn't settled, since if the localised electron comes out too deep, it comes out too near the conduction band. The crossing (+1/−1) doesn't depend on that, and lies 5.01 eV above the valence-band top.", "At a charge of +1, it has 6 O at 2.10 Å, where Sc had 6 O at 2.12 Å. At a charge of −1, it has 6 O at 2.09 to 2.24 Å, where Sc had 6 O at 2.12 Å, and lies 0.3 Å off the site. At a charge of 0 the defect has the localised electron. 68% of its orbital is on one Zr. The Zr's 6 bonds to O, of 2.10 Å, lengthen by 0.07 Å.", "At a charge of 0 the defect can capture a hole from the valence-band top, which frees 4.91 eV. The atoms then move, by 1.3 amu^½ Å in mass-weighted distance, and give 0.89 eV to phonons, so the emission peaks at 4.02 eV. Of that relaxation, 0.34 eV is the correction for the cell's size, mostly for the ions' polarisation beyond it. The motion and its forces are only those within the cell. By the forces that set off that motion, the phonons' mean energy is 71 meV, and so the Huang–Rhys factor is 13. That makes the band 0.59 eV wide at half its height in the cold, and 0.63 eV at 300 K. The two states' parabolas cross 4.5 eV up, which is the classical barrier to capture without light. Any error in HSE06's gap passes into these energies. Stiff modes rule the phonons' mean energy, so the Huang–Rhys factor is a lower bound. This isn't the light of a transition within Zr's own d or f shells, which wasn't calculated. The hole is taken from its band's edge, though by this method it first traps itself in this crystal, by 0.43 eV, which would lower the zero-phonon line by as much. In our tests of an earlier version of this method in GaN, emission peaks were 0.15 to 0.9 eV too low, or 4 to 26% of its gap.", "Where Zr has a partly filled d or f shell, its levels are less sure, since r²SCAN misplaces such a shell.", "Whether the perfect crystal traps an electron as deeply isn't known.", "These numbers aren't settled, and are only for information. Counted from the valence-band top, the runs put the level (0/−1) at 5.11 eV.", "O₂ is taken as no richer than at 1000 K and 1 bar, and all else is at 0 K. With the Fermi level less than 4.18 eV above the valence-band top its energy is below zero, so it would form until it had pushed the Fermi level back.", "The charge 0 is stable by only 0.10 eV, which is within this method's error, so it may not be stable at all. HSE06 often makes so wide a gap too narrow, by a few tenths of an eV or, in the widest, by over 2 eV, so levels may lie further from one edge or both than is given, and one just inside the true gap may be missed. The edges' error also passes into the formation energies of charged states, and of those with a shallow or localised carrier.", "The chemical potentials rest on energies at 0 K in r²SCAN, by our DFT code, of the elements, the host and any competing phases, each relaxed within its symmetry and searched for lower magnetic states in small cells. Those phases were picked from lists of known and predicted crystals by earlier calculations and learned potentials' estimates, so one may have been missed. Unmeasured cells that seem to be only the host with a little of the guest weren't counted."], "on HSE06": ["Our DFT code then relaxed the perfect cell and four of the defect's structures in HSE06, on the same lattice. The perfect cell's atoms moved by up to 0.01 Å, which gained 0.01 eV, and the defect's structures were given the same moves beforehand. The valence-band top and the gap of 5.71 eV are HSE06's by our DFT code for the crystal's own cell, whose atoms were relaxed likewise, but on a k-mesh and with its symmetry kept. That widened the gap by 0.02 eV.", "At each structure's end our DFT code searched for a lower electronic state, with the net spin free. The atoms were held in that search, so it can miss a state that is lower only once they have moved. For the states that count it found none more than 0.03 eV lower.", "With r²SCAN, VASP also relaxed the states that are stable or nearly so in a larger supercell, of 160 atoms whose images lie 13.9 Å apart, and corrected them likewise. That changed their energies by +0.01 eV at +1, −0.01 eV at 0 and −0.02 eV at −1. HSE06 wasn't run in that cell, and its energies at those charges are given the same changes. Any other charge takes the change of the nearest one that was repeated without a trapped carrier. Where its own electron is spread and not trapped, that state takes the change of the one without it.", "As the Fermi level rises through the gap, the defect's charge goes from +1 to 0, then −1. (+1/0) lies 5.09 eV above the valence-band top and 0.63 eV below the conduction-band bottom. (0/−1) lies 5.26 eV above the valence-band top and 0.45 eV below the conduction-band bottom.", "Counting from the valence-band top, the study from r²SCAN's energies, in HSE06's gap of 5.69 eV on r²SCAN's structure, has (+1/0) at 4.91 eV; (0/−1) unsettled at 5.11 eV. That study's energy at a charge of 0 isn't plain r²SCAN's, whose self-interaction tends to spread a carrier. The trapped electron's energy is taken from its orbital, as calculated in the same structure without that carrier.", "At a charge of +1, it has 6 O at 2.09 Å, where Sc had 6 O at 2.12 Å. At a charge of 0, with one unpaired electron and 49% of the atoms' spin on one Zr, it has 6 O at 2.12 to 2.19 Å, where Sc had 6 O at 2.12 Å. At a charge of −1, it has 6 O at 2.09 to 2.24 Å, where Sc had 6 O at 2.12 Å, and lies 0.3 Å off the site.", "The defect's own relaxation in HSE06 gained 0.00 eV at +1, 0.01 eV at 0 and 0.02 eV at −1. With self-interaction taken out, the study in r²SCAN traps an electron 0.78 eV from the conduction-band bottom, at a charge of 0. Methods can differ by half an eV or more on such a carrier, even on one structure.", "At a charge of 0 the defect can capture a hole from the valence-band top, which frees 5.09 eV. The atoms then move, by 2.0 amu^½ Å in mass-weighted distance, and give 1.09 eV to phonons, so the emission peaks at 4.00 eV. Of that relaxation, 0.35 eV is the correction for the cell's size, mostly for the ions' polarisation beyond it. The motion and its forces are only those within the cell. By the forces that set off that motion, the phonons' mean energy is 65 meV, and so the Huang–Rhys factor is 17. That makes the band 0.63 eV wide at half its height in the cold, and 0.68 eV at 300 K. The two states' parabolas cross 3.7 eV up, which is the classical barrier to capture without light. Any error in HSE06's gap passes into these energies. Stiff modes rule the phonons' mean energy, so the Huang–Rhys factor is a lower bound. This isn't the light of a transition within Zr's own d or f shells, which wasn't calculated. This hybrid's light, as it's calculated here, wasn't checked against measurement.", "Where Zr has a partly filled d or f shell, its levels are less sure, since its starting structures and spins come from semilocal functionals, and a hybrid too can misplace such a shell.", "The charge 0 is stable by only 0.08 eV, which is within this method's error, so it may not be stable at all. HSE06 often makes so wide a gap too narrow, by a few tenths of an eV or, in the widest, by over 2 eV, so levels may lie further from one edge or both than is given, and one just inside the true gap may be missed."], "on DD-RSH-CAM": ["Our DFT code then relaxed the perfect cell and four of the defect's structures in DD-RSH-CAM, on the same lattice. The perfect cell's atoms moved by up to 0.01 Å, which gained 0.05 eV, and the defect's structures were given the same moves beforehand. The valence-band top and the gap of 7.28 eV are DD-RSH-CAM's by our DFT code for the crystal's own cell, whose atoms were relaxed likewise, but on a k-mesh and with its symmetry kept. That widened the gap by 0.05 eV. DD-RSH-CAM's share of exact exchange falls from 100% at short range to 24% at long range, which is the inverse of the crystal's electronic permittivity, and is half way between at 0.3 Å.", "At each structure's end our DFT code searched for a lower electronic state, with the net spin free. The atoms were held in that search, so it can miss a state that is lower only once they have moved. For the states that count it found none more than 0.03 eV lower.", "With r²SCAN, VASP also relaxed the states that are stable or nearly so in a larger supercell, of 160 atoms whose images lie 13.9 Å apart, and corrected them likewise. That changed their energies by +0.01 eV at +1, −0.01 eV at 0 and −0.02 eV at −1. DD-RSH-CAM wasn't run in that cell, and its energies at those charges are given the same changes. Any other charge takes the change of the nearest one that was repeated without a trapped carrier. Where its own electron is spread and not trapped, that state takes the change of the one without it.", "As the Fermi level rises through the gap, the defect's charge goes from +1 to 0, then −1. (+1/0) lies 5.96 eV above the valence-band top and 1.31 eV below the conduction-band bottom. (0/−1) lies 6.26 eV above the valence-band top and 1.02 eV below the conduction-band bottom.", "Counting from the valence-band top, the study from r²SCAN's energies, in HSE06's gap of 5.7 eV, has (+1/0) at 4.91 eV; (0/−1) unsettled at 5.11 eV. That puts (+1/0) 0.78 eV below HSE06's conduction-band bottom. That study's energy at a charge of 0 isn't plain r²SCAN's, whose self-interaction tends to spread a carrier. The trapped electron's energy is taken from its orbital, as calculated in the same structure without that carrier.", "At a charge of +1, it has 6 O at 2.09 Å, where Sc had 6 O at 2.12 Å. At a charge of 0, with one unpaired electron and 55% of the atoms' spin on one Zr, it has 6 O at 2.13 to 2.19 Å, where Sc had 6 O at 2.12 Å. At a charge of −1, it has 6 O at 2.09 to 2.24 Å, where Sc had 6 O at 2.12 Å, and lies 0.3 Å off the site.", "The defect's own relaxation in DD-RSH-CAM gained 0.01 eV at +1, 0.03 eV at 0 and 0.02 eV at −1. With self-interaction taken out, the study in r²SCAN traps an electron 0.78 eV from the conduction-band bottom, at a charge of 0. Methods can differ by half an eV or more on such a carrier, even on one structure.", "At a charge of 0 the defect can capture a hole from the valence-band top, which frees 5.96 eV. The atoms then move, by 1.9 amu^½ Å in mass-weighted distance, and give 1.14 eV to phonons, so the emission peaks at 4.83 eV. Of that relaxation, 0.36 eV is the correction for the cell's size, mostly for the ions' polarisation beyond it. The motion and its forces are only those within the cell. By the forces that set off that motion, the phonons' mean energy is 69 meV, and so the Huang–Rhys factor is 17. That makes the band 0.66 eV wide at half its height in the cold, and 0.71 eV at 300 K. The two states' parabolas cross 5.1 eV up, which is the classical barrier to capture without light. Any error in DD-RSH-CAM's gap passes into these energies. Stiff modes rule the phonons' mean energy, so the Huang–Rhys factor is a lower bound. This isn't the light of a transition within Zr's own d or f shells, which wasn't calculated. This hybrid's light, as it's calculated here, wasn't checked against measurement.", "Where Zr has a partly filled d or f shell, its levels are less sure, since its starting structures and spins come from semilocal functionals, and a hybrid too can misplace such a shell.", "In our tests on oxides of Zn, Cd or main-group metals, DD-RSH-CAM's gap was usually wider than the measured one, in nine of them by 0.7 eV on average. So this gap may be too wide, and levels may lie nearer one edge or both than is given."]}, "run_times": ["HSE06 single point, with a search for lower states, in our DFT code (80 atoms): 18 s on one H200.", "HSE06 relaxation, with a search for lower states, in our DFT code (80 atoms): 15 s on one H200.", "HSE06 band edges of the host in our DFT code (40 atoms): 44 s on 16 vCPUs (AMD EPYC).", "HSE06 relaxation of the host's own cell in our DFT code (40 atoms): 368 s on 8 vCPUs (Intel Xeon).", "HSE06 band edges of the host in our DFT code (40 atoms): 79 s on 8 vCPUs (AMD EPYC).", "HSE06 relaxation, with a search for lower states, in our DFT code, 4 runs (80 atoms): 805 to 2,090 s each on 8 vCPUs (AMD EPYC, Intel Xeon).", "DD-RSH-CAM single point, with a search for lower states, in our DFT code, 2 runs (80 atoms): 450 to 509 s each on 8 vCPUs (AMD EPYC, Intel Xeon).", "DD-RSH-CAM relaxation, with a search for lower states, in our DFT code, 5 runs (80 atoms): 453 to 3,055 s each on 8 vCPUs (AMD EPYC, Intel Xeon).", "DD-RSH-CAM band edges of the host in our DFT code, 2 runs (40 atoms): 67 to 193 s each on 16 vCPUs (AMD EPYC, Intel Xeon).", "DD-RSH-CAM relaxation of the host's own cell in our DFT code (40 atoms): 847 s on 8 vCPUs (Intel Xeon).", "HSE06 single point, with a search for lower states, in our DFT code (80 atoms): 210 s on 8 vCPUs (Intel Xeon).", "HSE06 single point of a reference in our DFT code, 2 runs (2 atoms): 34 to 41 s each on 8 vCPUs (AMD EPYC).", "r²SCAN single point, with a search for lower states, in our DFT code, 4 runs (80 atoms): 45 to 231 s each on 8 vCPUs (AMD EPYC, Intel Xeon).", "r²SCAN single point of a reference in our DFT code, 2 runs (2 atoms): 8 to 11 s each on 8 vCPUs (AMD EPYC)."]}